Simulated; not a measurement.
{"series": "C atoms through openings in monolayer 1H-MoS₂", "what_changes": "the opening", "about": "These values are gathered from the members' own records, and the series may have further members that aren't given here. A pair of members is compared in the methods that have both. The methods disagree on it if two put it in opposite orders, each by more than any stated margin, and it's otherwise too close to tell if one is within that margin. Signs are counted likewise. A percentage is null where the mean size is within the margin. Agreement between methods doesn't show that they're right.", "quantities": [{"quantity": "the barrier for one neutral atom to pass through, from where it lands on the upper face (0 where it falls into the opening; a low one can hide a deep trap, as it leaves out the energy to get away), in eV", "methods_and_checks": ["Plane-wave PAW DFT in VASP 6.6.1, on a neutral, free-standing sheet. r²SCAN+rVV10 (in TaS₂ and NbS₂, rev-vdW-DF2) relaxed the minima and paths, which the learned potential PET-MAD-S 1.6 proposed, and the other functionals are single points at its structures. Energies are static, with no zero-point terms. This kind missed its only measured barrier: r²SCAN+rVV10 gives 4.2 eV for H through flat graphene, four times the 1.0 eV that one lab infers for it (Sun et al., arXiv:1912.09220), perhaps of another process. H's binding to graphene is within 3% of a value inferred from its lifetime on graphite, and Si's bond in graphene's vacancy within 4% of its imaged length. Six of seven observed sites or moments are right. The exception is H on h-BN, which is seen on B in a thin film, and here rests unbonded. Nothing is checked for the chalcogenides, or for a barrier at a defect. The search can miss a lower path or minimum. Two random cases that were searched again, harder and from another seed, gave the same within 1 meV, which is too few to say how often. The cell's size is still untested for atoms. The other functionals are at the main one's lattice constant, so part of their spread is strain. In graphene and h-BN, RPBE gains about 0.8 eV for each Å by which the sheet's bonds lengthen in all, which can be most of a low barrier, and rev-vdW-DF2 a third of that. "], "members": [{"member": "O in place of one S of the upper face", "note": "A trap lies on the path, out of which the atom has to climb about 3.0 eV in r²SCAN+rVV10, more than the barrier from above. In r²SCAN+rVV10 the top lies 1.4 eV under the free atom, so the barrier and any rate are only those of moving between two bound sites, and not of getting free. Another proposed path gave no reliable top, and could be lower.", "r²SCAN+rVV10": 0.76, "HSE06+D3(BJ)": 0.39, "rev-vdW-DF2": 0.79, "RPBE+D3(0)": 1.01}, {"member": "no defect", "note": "A trap lies on the path, out of which the atom has to climb about 1.0 eV in r²SCAN+rVV10, more than the barrier from above. In r²SCAN+rVV10 the top lies 1.6 eV under the free atom, so the barrier and any rate are only those of moving between two bound sites, and not of getting free.", "r²SCAN+rVV10": 0.64, "HSE06+D3(BJ)": 0.7, "rev-vdW-DF2": 0.53, "RPBE+D3(0)": 0.57}, {"member": "one S vacancy in the upper face", "note": "In r²SCAN+rVV10 the top lies 2.4 eV under the free atom, so the barrier and any rate are only those of moving between two bound sites, and not of getting free. 1 of the proposed minima didn't relax in DFT, and could be lower.", "r²SCAN+rVV10": 4.42, "HSE06+D3(BJ)": 4.21, "rev-vdW-DF2": 4.32, "RPBE+D3(0)": 4.37}, {"member": "two S vacancies, one in each face and as close as they can be", "note": "In r²SCAN+rVV10 the top lies 7.5 eV under the free atom, so the barrier and any rate are only those of moving between two bound sites, and not of getting free.", "r²SCAN+rVV10": 0.45, "HSE06+D3(BJ)": 0.39, "rev-vdW-DF2": 0.49, "RPBE+D3(0)": 0.51}], "agreement": {"margin": 0.1, "all methods": {"on_each_member's_sign": {"agree": 4, "disagree": 0}, "on_each_pair's_order": {"agree": 3, "disagree": 1, "too_close_to_tell": 2}}, "HSE06+D3(BJ) against r²SCAN+rVV10": {"on_each_member's_sign": {"agree": 4, "disagree": 0}, "on_each_pair's_order": {"agree": 4, "disagree": 1, "too_close_to_tell": 1}, "mean_difference": -0.145, "mean_absolute_difference_as_percent_of_the_mean_size": 11.2, "mean_absolute_difference_in_changes_between_members_as_percent_of_their_mean_size": 12.0}, "rev-vdW-DF2 against r²SCAN+rVV10": {"on_each_member's_sign": {"agree": 4, "disagree": 0}, "on_each_pair's_order": {"agree": 5, "disagree": 0, "too_close_to_tell": 1}, "mean_difference": -0.035, "mean_absolute_difference_as_percent_of_the_mean_size": 4.5, "mean_absolute_difference_in_changes_between_members_as_percent_of_their_mean_size": 4.8}, "RPBE+D3(0) against r²SCAN+rVV10": {"on_each_member's_sign": {"agree": 4, "disagree": 0}, "on_each_pair's_order": {"agree": 5, "disagree": 0, "too_close_to_tell": 1}, "mean_difference": 0.0475, "mean_absolute_difference_as_percent_of_the_mean_size": 6.9, "mean_absolute_difference_in_changes_between_members_as_percent_of_their_mean_size": 8.9}}}, {"quantity": "the atom's binding energy in the deepest minimum that was found at the opening with the sheet's atoms in their places, from the free atom (positive where it binds), in eV", "methods_and_checks": ["Plane-wave PAW DFT in VASP 6.6.1, on a neutral, free-standing sheet. r²SCAN+rVV10 (in TaS₂ and NbS₂, rev-vdW-DF2) relaxed the minima and paths, which the learned potential PET-MAD-S 1.6 proposed, and the other functionals are single points at its structures. Energies are static, with no zero-point terms. This kind missed its only measured barrier: r²SCAN+rVV10 gives 4.2 eV for H through flat graphene, four times the 1.0 eV that one lab infers for it (Sun et al., arXiv:1912.09220), perhaps of another process. H's binding to graphene is within 3% of a value inferred from its lifetime on graphite, and Si's bond in graphene's vacancy within 4% of its imaged length. Six of seven observed sites or moments are right. The exception is H on h-BN, which is seen on B in a thin film, and here rests unbonded. Nothing is checked for the chalcogenides, or for a barrier at a defect. The search can miss a lower path or minimum. Two random cases that were searched again, harder and from another seed, gave the same within 1 meV, which is too few to say how often. The cell's size is still untested for atoms. The other functionals are at the main one's lattice constant, so part of their spread is strain. In graphene and h-BN, RPBE gains about 0.8 eV for each Å by which the sheet's bonds lengthen in all, which can be most of a low barrier, and rev-vdW-DF2 a third of that. "], "members": [{"member": "O in place of one S of the upper face", "note": "In r²SCAN+rVV10 a minimum with an atom of the sheet out of its place lies 2.59 eV deeper. Another proposed path gave no reliable top, and could be lower.", "r²SCAN+rVV10": 2.57, "HSE06+D3(BJ)": 2.85, "rev-vdW-DF2": 2.55, "RPBE+D3(0)": 2.43}, {"member": "no defect", "note": "In r²SCAN+rVV10 a minimum with an atom of the sheet out of its place lies 1.74 eV deeper.", "r²SCAN+rVV10": 2.72, "HSE06+D3(BJ)": 3.0, "rev-vdW-DF2": 3.13, "RPBE+D3(0)": 2.63}, {"member": "one S vacancy in the upper face", "note": "1 of the proposed minima didn't relax in DFT, and could be lower.", "r²SCAN+rVV10": 6.79, "HSE06+D3(BJ)": 7.0, "rev-vdW-DF2": 6.95, "RPBE+D3(0)": 6.62}, {"member": "two S vacancies, one in each face and as close as they can be", "r²SCAN+rVV10": 8.0, "HSE06+D3(BJ)": 8.38, "rev-vdW-DF2": 8.02, "RPBE+D3(0)": 7.71}], "agreement": {"margin": 0.1, "all methods": {"on_each_member's_sign": {"agree": 4, "disagree": 0}, "on_each_pair's_order": {"agree": 6, "disagree": 0}}, "HSE06+D3(BJ) against r²SCAN+rVV10": {"on_each_member's_sign": {"agree": 4, "disagree": 0}, "on_each_pair's_order": {"agree": 6, "disagree": 0}, "mean_difference": 0.288, "mean_absolute_difference_as_percent_of_the_mean_size": 5.7, "mean_absolute_difference_in_changes_between_members_as_percent_of_their_mean_size": 2.5}, "rev-vdW-DF2 against r²SCAN+rVV10": {"on_each_member's_sign": {"agree": 4, "disagree": 0}, "on_each_pair's_order": {"agree": 6, "disagree": 0}, "mean_difference": 0.142, "mean_absolute_difference_as_percent_of_the_mean_size": 3.0, "mean_absolute_difference_in_changes_between_members_as_percent_of_their_mean_size": 7.0}, "RPBE+D3(0) against r²SCAN+rVV10": {"on_each_member's_sign": {"agree": 4, "disagree": 0}, "on_each_pair's_order": {"agree": 6, "disagree": 0}, "mean_difference": -0.172, "mean_absolute_difference_as_percent_of_the_mean_size": 3.4, "mean_absolute_difference_in_changes_between_members_as_percent_of_their_mean_size": 3.1}}}]}